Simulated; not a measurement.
{"material": "amorphous Al₆₀Hf₄₀ oxide", "family": "amorphous high-κ oxides", "design": {"base": "Hf", "second": "Al", "second_percent": 60, "third": null, "third_percent": 0, "fourth": null, "fourth_percent": 0, "nitrogen": 0}, "nominal_atomic_percent": {"Al": 22.22, "Hf": 14.81, "O": 62.96}, "method": "One cell of this glass, which learned potentials quenched from the melt and DFT then relaxed. One cell's values scatter about the glass's. Springs kept the hot anions from pairing. So fast a quench leaves more disorder than a real glass has, and the composition may really crystallise or unmix. VASP then calculated the cells in r²SCAN+rVV10 at one k-point, without spin. A cell counts as relaxed if no force is over 0.15 eV/Å. A learned potential proposes how the ions follow a strain or a field, and directions in which it slides are pinned. That can leave one cell's modulus a fifth too high. The moduli are Voigt's averages, an upper bound. Neighbours are counted within 1.32 times the cation's usual distance to its three nearest anions, and their means are over the cations. The mean bond length averages each kind of bond's median. The formation energy is from the elements' crystals and molecules, whose runs had their own cutoff and k-meshes, with no correction. The electrons' responses are plain r²SCAN's. The spectrum is of independent electrons on a finer mesh, with the empty bands raised by HSE06's shift. Tauc's line is fitted where α is 30,000 to 200,000 per cm, and no gap is given where it ends well below the cells' lowest transitions. The index is at 633 nm, from ε∞ in a finite field, with that spectrum's dispersion.", "check_against_measurements": {"summary": "Against measurements on dense films and bulk glasses of oxides and oxynitrides, this method's mean error, and its root-mean-square error in a change, were: density 1% low and 5% (45 cases); Young's modulus 18% low and 21% (29 cases); index 1% high and 3% (34 cases); dielectric constant κ 3% low and 37% (76 cases); Tauc gap 13% low and 23% (31 cases, and 1 with no value). Over amorphous materials of all sorts, they were 1% high and 2% for 50 bond lengths, and 1% high and 13% for 53 coordination numbers. No formation energy or thermal conductivity was compared.", "properties": {"density": {"bar": "met", "least_change_taken_as_resolved": "12%"}, "Young's modulus": {"bar": "missed, with an error in a change of 21% (23% among films), against a bar of 11% and 64% for predicting no change", "least_change_taken_as_resolved": "26%"}, "refractive index": {"bar": "missed, with an error in a change of 4.1% among films, against a bar of 3.5% and 19% for predicting no change", "least_change_taken_as_resolved": "7%"}, "dielectric constant κ": {"bar": "missed, with an error in a change of 37% (45% among films), against a bar of 15% and 90% for predicting no change", "least_change_taken_as_resolved": "57%"}, "Tauc gap": {"bar": "missed, with an error in a change of 23%, against a bar of 9% and 39% for predicting no change", "least_change_taken_as_resolved": "26%"}, "mean bond length": {"bar": "missed, with an error in a change of 2.7% among films, against a bar of 2% and 22% for predicting no change", "least_change_taken_as_resolved": "4%"}, "mean coordination number": {"bar": "missed, with an error in a change of 13% (15% among films), against a bar of 10% and 69% for predicting no change", "least_change_taken_as_resolved": "17%"}}}, "atoms_in_the_cell": {"Al": 22, "Hf": 14, "O": 61}, "density_g_per_cm3": 6.329, "youngs_modulus_gpa": 181.918, "mean_coordination": 5.556, "mean_bond_length_angstrom": 1.974, "formation_energy_ev_per_atom": -3.442, "static_dielectric_constant": 14.337, "refractive_index": 1.891, "tauc_gap_ev": 5.826, "bulk_modulus_gpa": 151.151, "shear_modulus_gpa": 70.0, "electronic_dielectric_constant": 3.5, "hse06_gap_between_levels_at_gamma_ev": 5.155, "failures": [], "structure_from_the_learned_potential": {"cubic_cell_side_angstrom": 10.234, "positions_angstrom": {"Al": [[7.545, 1.886, 9.168], [10.16, 7.847, 0.95], [5.258, 7.983, 5.059], [9.832, 0.507, 9.484], [2.649, 7.808, 2.639], [7.957, 9.811, 1.317], [9.849, 4.875, 5.97], [1.512, 4.015, 3.354], [7.412, 6.258, 5.092], [0.01, 6.234, 3.46], [9.971, 3.056, 8.276], [7.227, 3.381, 6.212], [8.281, 3.532, 3.67], [7.64, 8.904, 6.899], [4.404, 1.13, 9.596], [2.732, 3.797, 6.228], [4.694, 3.564, 8.178], [5.073, 9.174, 1.373], [0.37, 8.337, 8.234], [2.195, 1.282, 4.148], [1.852, 10.156, 1.31], [2.144, 1.126, 8.368]], "Hf": [[4.674, 8.489, 8.295], [9.813, 1.364, 6.073], [6.088, 3.211, 1.379], [1.915, 5.798, 8.79], [2.402, 6.725, 5.686], [4.625, 6.056, 0.174], [2.522, 2.875, 0.831], [7.463, 6.503, 1.919], [4.157, 5.499, 3.34], [7.318, 5.539, 8.396], [7.165, 0.688, 3.975], [9.332, 4.144, 0.563], [4.881, 0.847, 6.295], [9.896, 9.014, 4.19]], "O": [[8.52, 5.822, 6.633], [5.808, 9.664, 4.75], [4.099, 7.81, 6.458], [5.535, 4.372, 9.687], [7.959, 5.711, 0.065], [5.912, 6.594, 4.004], [0.945, 8.346, 2.538], [8.118, 0.33, 10.0], [5.001, 9.722, 9.963], [5.912, 6.926, 8.805], [1.791, 2.916, 4.762], [0.656, 7.349, 9.686], [3.55, 7.611, 4.133], [4.529, 2.063, 0.969], [8.903, 8.374, 7.936], [3.587, 0.657, 4.874], [0.718, 3.643, 1.791], [9.904, 6.183, 1.707], [1.908, 1.283, 2.419], [4.105, 2.69, 6.603], [7.788, 2.617, 0.615], [3.403, 7.267, 9.351], [6.187, 4.294, 7.256], [0.86, 0.22, 4.865], [5.82, 1.926, 8.705], [0.179, 2.205, 9.848], [3.365, 4.825, 7.736], [1.788, 5.797, 3.587], [1.145, 2.244, 7.289], [6.796, 7.588, 6.059], [6.715, 2.47, 3.153], [8.085, 4.481, 2.227], [8.755, 10.064, 2.906], [5.614, 5.091, 1.92], [5.775, 7.542, 1.255], [0.297, 4.616, 9.053], [6.687, 1.773, 5.794], [3.425, 6.539, 1.785], [1.28, 5.009, 6.45], [9.173, 3.328, 6.519], [6.384, 10.109, 2.106], [8.405, 8.142, 1.152], [8.587, 9.851, 5.593], [0.791, 10.084, 8.237], [3.602, 5.071, 5.221], [3.646, 0.205, 7.88], [8.524, 6.997, 3.781], [9.884, 4.597, 4.184], [8.897, 1.339, 7.945], [2.841, 4.785, 0.094], [7.31, 4.456, 4.827], [3.222, 3.774, 2.637], [2.506, 0.771, 10.162], [3.311, 2.551, 9.015], [3.333, 9.223, 1.849], [8.272, 3.632, 8.797], [6.142, 9.666, 7.425], [0.254, 9.704, 0.603], [8.919, 2.021, 4.372], [0.487, 7.347, 4.949], [1.577, 7.41, 7.37]]}}, "structure_relaxed_by_dft": {"cubic_cell_side_angstrom": 10.22, "positions_angstrom": {"Al": [[7.542, 1.88, 9.148], [10.124, 7.815, 0.945], [5.255, 7.973, 5.047], [9.828, 0.493, 9.488], [2.598, 7.74, 2.65], [7.914, 9.784, 1.321], [9.854, 4.883, 5.939], [1.496, 4.022, 3.351], [7.42, 6.257, 5.089], [0.043, 6.275, 3.423], [9.959, 3.055, 8.26], [7.233, 3.389, 6.216], [8.27, 3.529, 3.658], [7.626, 8.897, 6.899], [4.398, 1.139, 9.581], [2.737, 3.79, 6.215], [4.699, 3.569, 8.156], [5.025, 9.155, 1.39], [0.377, 8.315, 8.222], [2.182, 1.274, 4.145], [1.868, 10.167, 1.29], [2.141, 1.134, 8.351]], "Hf": [[4.659, 8.481, 8.296], [9.802, 1.371, 6.054], [6.085, 3.212, 1.365], [1.912, 5.789, 8.778], [2.424, 6.715, 5.689], [4.625, 6.05, 0.163], [2.516, 2.885, 0.819], [7.44, 6.487, 1.927], [4.159, 5.485, 3.327], [7.314, 5.549, 8.38], [7.149, 0.695, 3.966], [9.321, 4.151, 0.564], [4.887, 0.844, 6.292], [9.852, 8.976, 4.212]], "O": [[8.525, 5.817, 6.622], [5.803, 9.654, 4.763], [4.107, 7.803, 6.449], [5.536, 4.357, 9.668], [7.927, 5.702, 0.064], [5.933, 6.592, 3.982], [0.856, 8.196, 2.582], [8.115, 0.325, 9.997], [4.963, 9.713, 9.967], [5.896, 6.922, 8.802], [1.786, 2.914, 4.753], [0.644, 7.322, 9.672], [3.563, 7.593, 4.119], [4.522, 2.063, 0.966], [8.892, 8.359, 7.934], [3.574, 0.651, 4.876], [0.716, 3.641, 1.783], [9.857, 6.134, 1.678], [1.907, 1.288, 2.414], [4.109, 2.69, 6.592], [7.785, 2.614, 0.605], [3.389, 7.268, 9.349], [6.176, 4.313, 7.234], [0.845, 0.221, 4.854], [5.813, 1.919, 8.682], [0.197, 2.194, 9.828], [3.377, 4.842, 7.717], [1.813, 5.814, 3.569], [1.15, 2.243, 7.272], [6.791, 7.574, 6.061], [6.696, 2.475, 3.149], [8.054, 4.467, 2.222], [8.724, 10.028, 2.908], [5.61, 5.086, 1.906], [5.758, 7.54, 1.254], [0.292, 4.612, 9.042], [6.691, 1.78, 5.793], [3.43, 6.526, 1.774], [1.292, 5.0, 6.445], [9.176, 3.332, 6.493], [6.344, 10.099, 2.109], [8.378, 8.123, 1.148], [8.563, 9.842, 5.599], [0.797, 10.062, 8.24], [3.602, 5.051, 5.202], [3.639, 0.208, 7.866], [8.534, 7.012, 3.778], [9.901, 4.615, 4.153], [8.895, 1.341, 7.935], [2.838, 4.786, 0.088], [7.33, 4.46, 4.825], [3.21, 3.775, 2.626], [2.514, 0.784, 10.136], [3.31, 2.566, 8.995], [3.267, 9.174, 1.855], [8.254, 3.629, 8.761], [6.137, 9.656, 7.435], [0.279, 9.669, 0.628], [8.911, 2.019, 4.345], [0.497, 7.33, 4.987], [1.595, 7.402, 7.37]]}}, "run_times": ["melt and quench on the learned potential PET-MAD-S 1.6, 6 runs (97 to 100 atoms): 4,999 to 7,017 s each on 4 vCPUs (AMD EPYC).", "r²SCAN+rVV10 relaxation in VASP, 6 runs (97 to 100 atoms): 227 to 526 s each on 16 vCPUs (AMD EPYC, Intel Xeon).", "r²SCAN response to a field in VASP, 4 runs (97 to 100 atoms): 585 to 1,465 s each on 16 vCPUs (AMD EPYC, Intel Xeon).", "r²SCAN+rVV10 force constants in VASP, 4 runs (97 to 100 atoms): 423 to 806 s each on 16 vCPUs (AMD EPYC, Intel Xeon).", "r²SCAN+rVV10 elastic constants in VASP, 6 runs (97 to 100 atoms): 696 to 1,284 s each on 16 vCPUs (AMD EPYC, Intel Xeon).", "HSE06 levels in VASP, 4 runs (97 to 100 atoms): 119 to 216 s each on 16 vCPUs (AMD EPYC, Intel Xeon).", "r²SCAN optical spectrum in VASP, 4 runs (97 to 100 atoms): 352 to 1,046 s each on 16 vCPUs (AMD EPYC, Intel Xeon)."]}